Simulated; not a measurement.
{"formula": "Sr3CoInO6", "space_group": "R-3c", "property": "effective masses", "method": {"name": "r²SCAN+U without spin–orbit coupling or phonons, as the bare bands' conductivity masses, averaged over each edge's carriers at 300 K", "program": "The DFT code and BoltzTraP2 26.3.1"}, "notes": ["A carrier's mass is the harmonic mean over directions.", "The distance to the next band is the least at one k-point, among the states within 0.1 eV of the edge.", "Coordinates of k are in the reciprocal axes of the conventional cell.", "The remaining notes are on the crystal's structure and ground state.", "In a compound of low-spin Fe, Co or Ni without moments, the gap in r²SCAN+U can be too wide as well as too narrow."], "caution": "Some of these results are doubtful; see the notes after them.", "values": {"electron_mass_mₑ": 12, "electron_masses_by_direction_mₑ": {"in the ab plane": 14, "along c": 9.3}, "electron_density_of_states_mass_mₑ": 27, "effective_density_of_conduction_states_at_300_K_per_cm3": 3.5e+21, "conduction_bottom_at": "Γ", "distance_to_the_next_conduction_band_eV": 0.0, "hole_mass_mₑ": 3.8, "hole_masses_by_direction_mₑ": {"in the ab plane": 6.2, "along c": 2.1}, "hole_density_of_states_mass_mₑ": 6.8, "effective_density_of_valence_states_at_300_K_per_cm3": 4.4e+20, "valence_top_at": "zone-boundary point k = (0.5, 0.5, 0)", "distance_to_the_next_valence_band_eV": 0.02}, "structure": {"cell": {"a": 9.592, "c": 11.058}, "sites": [["Sr", "18e", 0.3684, 0, 0.25], ["Co", "6b", 0, 0, 0], ["In", "6a", 0, 0, 0.25], ["O", "36f", 0.0208, 0.171, 0.3911]], "relaxed_in": "r²SCAN+U (U = 2.3 eV on Co)", "starting_structure": "a guess, made by putting other elements into another crystal's structure, and relaxing or resizing it with learned potentials"}, "ground_state": {"method": "r²SCAN+U", "program": "dft", "energy_above_hull_meV_per_atom": 0, "magnetic_order": "none"}, "notes_on_the_results": {"notes": ["Two bands meet at the conduction bottom, to within 5 meV."], "on_the_method": {"known_error": "We have no test on bands as narrow as its electrons' and holes', whose masses depend strongly on the functional and the U, and whose real carriers often hop as small polarons."}}, "run_times": {"this_property": ["r²SCAN+U single point with band energies, 5 runs (22 atoms, 128 k-points): from 12 s (bands at 28 k-points) to 36 s (bands at 320 k-points) on 16 vCPUs (AMD EPYC), summing to 2.0 min.", "BoltzTraP2, band interpolation and Boltzmann transport (22 atoms, 10 bands, 407 irreducible k-points): 6 s on 4 vCPUs (AMD EPYC).", "Together these used 33 vCPU-minutes."]}}